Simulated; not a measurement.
{"formula": "La5Sc4Ge4", "space_group": "I4/m", "property": "orbital make-up of the electronic states", "method": {"name": "r²SCAN, with Löwdin's projections of the states", "program": "our DFT code", "known_error": "In our tests on 61 crystals, our DFT code and VASP agreed within 0.05 eV on a centre and 1 point on a share nine times in ten, but another choice of orbitals often changes a share by 10 to 60% of itself, and typically moves a centre by 0.1 eV, or by 0.3 for an early metal's d and 0.7 for a metal's p."}, "notes": ["Our DFT code projects the states on free atoms' orbitals, made orthogonal by Löwdin's method, and our own script averages over energy, so counts and shares are approximate.", "A shell's centre is the mean energy of the middle 80% of its filled states, over all its element's atoms, and its marks are the means around their 10% and 90% points. Its count includes its share of the bonds, so a formally empty shell has one too.", "Energies are from the Fermi level, and states are counted down to −12 eV, or −17 for La 5d, Sc 3d, Ge 4s and Ge 4p. A shell may have gaps between its marks, so its centre is a mean and needn't be a level. Weight in a distant band can pull a mark far out, and the centre too.", "Densities of states are of both spins, and are converged to about 5%, except beside narrow peaks and in dips. Those at the Fermi level are averaged over about 0.1 eV, so beside a steep edge they take in its tail.", "The rest of the states lies in shells that aren't named, such as most elements' outer s, or in no orbital, as between the atoms. Most metals' empty p shells aren't projected on, so their neighbours' counts and shares take in part of that weight.", "The d shells of La and Sc are wide enough to take in part of the neighbours' states, so their weight in the filled states and at the Fermi level can be too high.", "The f shell of La is empty in the free atom, so its count is mixed in from other states, and its weight in the filled states and at the Fermi level depends much on the projection.", "The remaining notes are on the crystal's structure and ground state.", "r²SCAN can give a metal moments that are too large, or that the real one lacks, and can choose the wrong order."], "structure": {"cell": {"a": 12.698, "c": 4.357}, "sites": [["La", "2a", 0, 0, 0], ["La", "8h", 0.2977, 0.3669, 0], ["Sc", "8h", 0.0991, 0.5852, 0], ["Ge", "8h", 0.0565, 0.2529, 0]], "relaxed_in": "r²SCAN", "starting_structure": "a calculated one from the Alexandria database"}, "values": {"filled_shells": {"La 5d": {"electrons_per_atom": 2.2, "centre_eV": -1.55, "lower_mark_eV": -5.2, "upper_mark_eV": -0.3}, "La 4f": {"electrons_per_atom": 0.1, "centre_eV": -1.2, "lower_mark_eV": -3.4, "upper_mark_eV": -0.2}, "Sc 3d": {"electrons_per_atom": 1.7, "centre_eV": -1.19, "lower_mark_eV": -3.7, "upper_mark_eV": -0.2}, "Ge 4s": {"electrons_per_atom": 1.4, "centre_eV": -8.14, "lower_mark_eV": -8.5, "upper_mark_eV": -7.1}, "Ge 4p": {"electrons_per_atom": 3.2, "centre_eV": -1.95, "lower_mark_eV": -3.1, "upper_mark_eV": -1.0}}, "states_at_the_fermi_level_per_eV_per_atom": 0.75, "mean_states_per_eV_per_atom_in_ranges_from_the_fermi_level": {"−1.5 to 0 eV": 0.79, "−0.3 to 0 eV": 0.71, "0 to 0.3 eV": 0.85, "0 to 1.5 eV": 1.1}, "shares_at_the_fermi_level_percent": {"La 5d": 47, "Sc 3d": 34, "Ge 4p": 6, "La 4f": 4, "the rest": 9}, "states_at_the_fermi_level_per_eV_per_atom_of_its_element": {"La 5d": 0.92, "La 4f": 0.073, "Sc 3d": 0.83, "Ge 4s": 0.011, "Ge 4p": 0.14}}, "ground_state": {"method": "r²SCAN", "program": "our DFT code", "energy_above_hull_meV_per_atom": 60, "magnetic_order": "ferromagnetic"}, "notes_on_the_results": {"notes": ["Within 1.5 eV of the Fermi level the density of states, per eV and atom and averaged over about 0.1 eV, is highest (1.44) at +0.45 eV. Within 1.5 eV of the Fermi level it is lowest (0.58) at −1.15 eV."]}, "run_times": {"this_property": ["Our DFT code, r²SCAN single point with density of states (13 atoms, 9×9×9 k-mesh, 16×16×16 k-mesh for the density of states, spin-polarised): 5.0 min on 16 vCPUs (AMD EPYC)."]}}